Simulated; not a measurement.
{"formula": "TaSe2", "space_group": "R-3m", "property": "surface energy and work function", "of": {"face": "(0 0 0 1)", "termination": "Se, with Ta at 1.64 Å beneath it as cut"}, "method": {"name": "r²SCAN+rVV10 on a slab", "program": "dft", "known_error": "In our r²SCAN tests, work functions were 0.2 eV too low on average and up to 0.7 (37 faces of 16 crystals), and five elements' mean surface energies within 21% of measurement; compounds' are untested."}, "notes": ["The surface stress is rough: in our test on one face of a metal, it went from 0.8 to 1.9 N/m with the mesh and the thickness.", "Layers, chains or molecules can stay where the learned potential left them, with forces under the limit, so the outer atoms' moves are unsure.", "The cut breaks no bond between nearest neighbours.", "The slab is bare and stoichiometric. A learned potential (PET-OMat) chose its cut and starting positions, from which r²SCAN+rVV10 relaxed it. A reconstruction may have been missed, and no other thickness was tried.", "The values leave out spin–orbit coupling."], "structure": {"cell": {"a": 3.481, "c": 19.314}, "sites": [["Ta", "3a", 0, 0, 0], ["Se", "6c", 0, 0, 0.2486]], "relaxed_in": "r²SCAN+rVV10", "starting_structure": "a calculated one from the Materials Project", "slab": {"atoms": 6, "thickness_A": 12.9, "surface_cell": {"a": 3.48, "b": 3.48, "gamma": 120.0}}}, "values": {"surface_energy_J_per_m2": 0.19, "cleavage_energy_meV_per_A2": 24.0, "work_function_eV": 4.83, "tensile_surface_stress_averaged_over_directions_N_per_m": -0.2, "outer_atoms_move_out_from_slab_middle_A": {"Se": 0.0}}, "measured": ["Measured on TaSe2 (P63/mmc): work function 5.5 eV (film, 4 layers, in-situ ultraviolet photoemission)."], "ground_state": {"method": "r²SCAN+rVV10", "program": "dft", "energy_above_hull_meV_per_atom": 38, "magnetic_order": "none"}, "notes_on_the_results": {"notes": ["The remaining notes are on the crystal's structure and ground state.", "The crystal lies 38 meV per atom above another structure of this formula, a measured one (COD 2310532) in space group P6_3/mmc."]}, "run_times": {"this_property": ["The learned potential PET-OMat, first guess at the structure, which DFT may not use (3 atoms): 8 s on 4 vCPUs (Intel Xeon).", "The learned potential PET-OMat, screening and relaxations of candidate slabs, 3 runs (at most 112 atoms): from 37 s to 45 s (both of those: 1 face) on 16 vCPUs, summing to 2.1 min.", "r²SCAN+rVV10 relaxation in a fixed cell (6 atoms, 121 k-points, cell with vacuum, 3 steps): 11 s on 4 vCPUs (Intel Xeon).", "r²SCAN+rVV10 relaxation in a fixed cell, 2 runs (30 atoms, cell with vacuum): 56 s (44 k-points, 7 steps) and 2.4 min (33 k-points, 10 steps) on 16 vCPUs.", "r²SCAN+rVV10 single point, 3 runs: from 6 s (6 atoms, 256 k-points, cell with vacuum) to 43 s (3 atoms, 2,816 k-points) on 4 vCPUs, summing to 81 s.", "r²SCAN+rVV10 single point, 3 runs: from 18 s (3 atoms, 3,440 k-points) to 2.1 min (30 atoms, 80 k-points, cell with vacuum) on 16 vCPUs, summing to 3.6 min.", "Together these used 2.5 vCPU-hours.", "These runs were for 3 cuts of its faces together."]}}